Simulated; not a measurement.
{"formula": "Pd6BAs2", "space_group": "P2_1/c", "property": "electric field gradients and quadrupole couplings", "method": {"name": "r²SCAN", "program": "dft", "known_error": "In our tests on 74 crystals, 83 quadrupole couplings of various elements lay typically 10% from the measured ones, and within 25% four times in five, though small ones can be far off."}, "notes": ["The gradients are for atoms at rest. Vzz is the tensor's principal value of largest size. A coupling is the size of eQVzz/h, for the isotope's tabulated quadrupole moment Q (Stone, IAEA, INDC(NDS)-0833, 2021). A site's number counts its element's sites in the structure's order."], "caution": "Some of these results are doubtful; see the notes after them.", "values": {"sites": {"Pd1": {"Vzz_1e21_V_per_m2": null}, "Pd2": {"Vzz_1e21_V_per_m2": null}, "Pd3": {"Vzz_1e21_V_per_m2": null}, "B": {"Vzz_1e21_V_per_m2": -0.25, "asymmetry": 0.46, "isotope": "11B", "quadrupole_coupling_size_MHz": 0.246, "highest_NQR_line_MHz": 0.127}, "As": {"Vzz_1e21_V_per_m2": -3.08, "asymmetry": 0.7, "Vzz_axis": "at 41° to its shortest bond (to Pd)", "isotope": "75As", "quadrupole_coupling_size_MHz": 23.2, "highest_NQR_line_MHz": 12.5}}}, "structure": {"cell": {"a": 5.495, "b": 6.713, "c": 8.973, "beta": 125.6}, "sites": [["Pd", "4e", 0.1883, 0.0234, 0.2788], ["Pd", "4e", 0.2347, 0.7248, 0.0597], ["Pd", "4e", 0.3619, 0.1669, 0.0451], ["B", "2a", 0, 0, 0], ["As", "4e", 0.2568, 0.0931, 0.7289]], "relaxed_in": "r²SCAN", "starting_structure": "a calculated one from the Alexandria database"}, "ground_state": {"method": "r²SCAN", "program": "dft", "energy_above_hull_meV_per_atom": 87, "magnetic_order": "none"}, "notes_on_the_results": {"notes": ["In 10²¹ V/m², Vzz comes out as +2.74 (asymmetry 0.11) at Pd1, −4.71 (asymmetry 0.98) at Pd2 and +1.59 (asymmetry 0.55) at Pd3. That isn't given as a value, since it's what is left of large parts that cancel, on which our codes have disagreed.", "By Löwdin's projections, As's p orbital along the axis of Vzz holds 1.19 electrons, and the two across it 1.16 each on average. These counts move charge from anions to cations, so they compare only between sites with like neighbours, and to about 0.03 electron. In our tests an imbalance of under 0.2 electron followed the gradient poorly.", "At B, a coarser mesh of k-points may change the gradient by up to a quarter, or by 0.04 × 10²¹ V/m² where it is small.", "Where the asymmetry is near 1, Vzz's sign and axis say little."]}, "run_times": {"this_property": ["r²SCAN single point with electric field gradients, 2 runs (18 atoms): 36 s (350 k-points) and 96 s (700 k-points) on 16 vCPUs (Intel Xeon).", "r²SCAN single point (18 atoms, 350 k-points): 62 s on 16 vCPUs (Intel Xeon).", "Together these used 52 vCPU-minutes."]}}